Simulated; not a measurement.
{"formula": "C2H30MgO18S2", "space_group": "R-3", "property": "orbital make-up of the electronic states", "method": {"name": "r²SCAN+rVV10, with Löwdin's projections of the states", "program": "our DFT code", "known_error": "In our tests on 61 crystals, our DFT code and VASP agreed within 0.05 eV on a centre and 1 point on a share nine times in ten, but another choice of orbitals often changes a share by 10 to 60% of itself, and typically moves a centre by 0.1 eV, or by 0.3 for an early metal's d and 0.7 for a metal's p."}, "notes": ["Our DFT code projects the states on free atoms' orbitals, made orthogonal by Löwdin's method, and our own script averages over energy, so counts and shares are approximate.", "A shell's centre is the mean energy of the middle 80% of its filled states, over all its element's atoms, and its marks are the means around their 10% and 90% points. Its count includes its share of the bonds, so a formally empty shell has one too.", "What a shell has below the lowest energy that is counted, as in the 2s bands of N, O and F, is left out, so its count can be short.", "Energies are from the valence-band top, and states are counted down to −12 eV. A shell may have gaps between its marks, so its centre is a mean and needn't be a level. Weight in a distant band can pull a mark far out, and the centre too.", "The shares of the highest filled and the lowest empty state are means over any states that are degenerate with them. Those within 0.3 eV can differ, since a flatter band nearby can outweigh that state.", "The remaining notes are on the crystal's structure and ground state.", "In a crystal of molecules, the gap in r²SCAN+rVV10 was typically 35 to 45% narrower than by G₀W₀ in our tests."], "caution": "Some of these results are doubtful; see the notes after them.", "values": {"filled_shells": {"H 1s": {"electrons_per_atom": 0.4, "centre_eV": -5.65, "lower_mark_eV": -7.3, "upper_mark_eV": -3.1}, "C 2p": {"electrons_per_atom": 3.5, "centre_eV": -3.9, "lower_mark_eV": -6.0, "upper_mark_eV": -1.1}, "O 2p": {"electrons_per_atom": 5.0, "centre_eV": -2.78, "lower_mark_eV": -6.7, "upper_mark_eV": -0.5}, "S 3p": {"electrons_per_atom": 1.3, "centre_eV": -5.56, "lower_mark_eV": -6.7, "upper_mark_eV": -4.0}}, "shares_within_0.3_eV_of_the_valence_band_top_percent": {"O 2p": 99, "the rest": 1}, "shares_within_0.3_eV_of_the_conduction_band_bottom_percent": {"H 1s": 54, "O 2p": 3, "the rest": 43}, "shares_of_the_highest_filled_state_percent": {"O 2p": 99, "the rest": 1}, "shares_of_the_lowest_empty_state_percent": {"H 1s": 54, "O 2p": 2, "the rest": 44}}, "structure": {"cell": {"a": 8.964, "c": 21.303}, "sites": [["Mg", "3a", 0, 0, 0], ["H", "18f", 0.0075, 0.1193, 0.394], ["H", "18f", 0.0326, 0.8113, 0.0953], ["H", "18f", 0.0451, 0.5867, 0.1662], ["H", "18f", 0.0242, 0.4848, 0.6135], ["H", "18f", 0.0775, 0.5827, 0.8716], ["C", "6c", 0, 0, 0.3784], ["O", "18f", 0.0085, 0.5402, 0.8332], ["O", "18f", 0.0067, 0.1601, 0.7243], ["O", "18f", 0.0205, 0.1985, 0.9458], ["S", "6c", 0, 0, 0.2957]], "relaxed_in": "r²SCAN+rVV10", "starting_structure": "a measured one from the Crystallography Open Database"}, "ground_state": {"method": "r²SCAN+rVV10", "program": "our DFT code", "energy_above_hull_meV_per_atom": 37, "magnetic_order": "none"}, "notes_on_the_results": {"notes": ["The rest of the states lies in shells that aren't named, such as most elements' outer s, or in no orbital, as between the atoms. At the conduction-band bottom it is so large that the named shells are a poor description. Most metals' empty p shells aren't projected on, so their neighbours' counts and shares take in part of that weight.", "The remaining notes are on the crystal's structure and ground state.", "Its volume ends 6% smaller than in the measured structure from which it began. The calculation leaves out thermal and zero-point expansion."]}, "run_times": {"this_property": ["Our DFT code, r²SCAN+rVV10 single point with density of states (53 atoms, 4×4×4 k-mesh, 8×8×8 k-mesh for the density of states): 44 s on 16 vCPUs (AMD EPYC)."]}}